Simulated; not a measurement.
{"formula": "BiAsSe3", "space_group": "R3m", "property": "point defect", "of": {"defect": "Se vacancy", "site": ["Se", "3a", 0, 0, 0.8237]}, "method": {"name": "DD-RSH-CAM supercell at one k-point, with the atoms held where r²SCAN+rVV10 left them after a search in PBEsol, and corrected for its size", "program": "VASP 6.6.1, with our DFT code for the band gap and the permittivities, and pydefect 0.10.1 for the correction", "known_error": "Seven anion vacancies' levels were 0.2 eV from measured ones on average."}, "notes": ["A shallow level's depth isn't the hybrid's own, since the model takes its mass and permittivity from the study in r²SCAN.", "The remaining notes are on the crystal's structure and ground state.", "The ground state's two gaps alone don't show whether spin–orbit coupling has inverted the bands.", "Without spin–orbit coupling, the gap in r²SCAN+rVV10 of a compound of Pb, Bi or Po can be far wider than the real one, as it is in PbTe and Bi₂Te₃.", "With spin–orbit coupling a gap in r²SCAN+rVV10 is usually too narrow, unless the bands are inverted, so it needn't be nearer the real one than the gap without."], "caution": "Some of these results are doubtful; see the notes after them.", "structure": {"cell": {"a": 3.954, "c": 28.77}, "sites": [["Bi", "3a", 0, 0, 0], ["As", "3a", 0, 0, 0.2044], ["Se", "3a", 0, 0, 0.3912], ["Se", "3a", 0, 0, 0.5966], ["Se", "3a", 0, 0, 0.8237]], "relaxed_in": "r²SCAN+rVV10", "starting_structure": "a calculated one, made by putting other elements into a structure from the Materials Project or the Crystallography Open Database and relaxing it with the learned potential PET-OMat"}, "values": {"host_band_gap_eV": 0.68, "stable_charges": [2, 1, 0], "further_charges_may_be_stable": true, "transition_levels": [{"charges": "+2/+1", "above_valence_band_eV": 0.68, "below_conduction_band_eV": 0.0, "kind": "shallow donor"}, {"charges": "+1/0", "above_valence_band_eV": 0.68, "below_conduction_band_eV": 0.0, "kind": "shallow donor"}]}, "ground_state": {"method": "r²SCAN+rVV10", "program": "our DFT code", "energy_above_hull_meV_per_atom": 53, "magnetic_order": "none"}, "notes_on_the_results": {"notes": ["Charges from +2 to 0 were calculated, in a supercell of 50 atoms whose images lie 10.5 Å apart. There, at one mean-value k-point, away from Γ, VASP relaxed nine defect structures with PBEsol, and then, with r²SCAN+rVV10, the best at each charge that the defect held. A relaxation stops, often at its first step in the second functional, once it is predicted to gain under 4 meV more in the first or 8 meV in the second, and that gain is counted. One that runs out of steps may have up to 50 meV left. The size correction (after Kumagai and Oba) uses a static permittivity of 17 to over 200 by axis. Of three sites it is on the one that is lowest at a charge of +2, by 0.54 and 0.75 eV in PBEsol. Its other charges were started only there, and on another site its levels may differ.", "VASP then ran DD-RSH-CAM on two of the defect's structures and on the perfect cell, with the atoms held. Those are the states that were stable in r²SCAN or might become so, and the hybrid hasn't tested any other charge. The valence-band top is the perfect cell's highest level, moved by r²SCAN's step from its k-point to the true top, and the gap of 0.7 eV is DD-RSH-CAM's by our DFT code. These values leave out spin–orbit coupling, which narrows the ground state's gap by 0.27 eV. DD-RSH-CAM's share of exact exchange falls from 100% at short range to 5% at long range, which is the inverse of the crystal's electronic permittivity, and is half way between at 0.4 Å.", "As the Fermi level rises through the gap, the defect's charge goes from +2 to +1, then 0. (+2/+1) is shallow: no deeper state of its electron was found, and a hydrogen-like model with a calculated band mass of 0.23 free-electron masses binds it by under 0.01 eV. (+1/0) is shallow: no deeper state of its electron was found, and a hydrogen-like model with a calculated band mass of 0.23 free-electron masses binds it by under 0.01 eV. No negative state was found to be stable in the gap.", "Counting from the valence-band top, the study from r²SCAN+rVV10's energies, in HSE06's gap of 0.8 eV, has (+2/0) at 0.71 eV. That puts (+2/0) 0.06 eV below HSE06's conduction-band bottom.", "At a charge of +2, its 3 nearest As (at first 2.66 Å away) move about 0.35 Å outwards.", "No run was made at a negative charge, since the search stops where PBEsol shows no level of the defect's own for more electrons, so such a state isn't ruled out."]}, "run_times": {"this_property": ["Our DFT code, r²SCAN DFPT permittivity and Born charges with their ground state (5 atoms, 392 k-points, 2,646-point k-mesh for the density and further k-points of its own for the field's response): 3.1 min on 4 vCPUs (Intel Xeon 6975P-C).", "Our DFT code, RPA@r²SCAN dielectric matrix at one q-point with its ground state (5 atoms, 4 k-points, 1,165 empty bands, 150 eV screening cutoff): 8 s on 16 vCPUs (AMD EPYC).", "Our DFT code, DD-RSH-CAM single point (5 atoms, 121 k-points): 42 s on 16 vCPUs (AMD EPYC).", "Our DFT code, DD-RSH-CAM's screened stand-in single point with band energies (5 atoms, 121 k-points, bands at 4 k-points): 80 s on 16 vCPUs (AMD EPYC).", "Our DFT code, r²SCAN single point (5 atoms, 100 k-points): 7 s on 4 vCPUs (Intel Xeon Platinum 8259CL).", "Our DFT code, r²SCAN single point (5 atoms, 392 k-points): 14 s on 4 vCPUs (AMD EPYC).", "Our DFT code, r²SCAN single point with band energies, 3 runs (5 atoms): from 8 s (169 k-points, bands at 4 k-points) to 18 s (242 k-points, bands at 104 k-points) on 4 vCPUs (AMD EPYC), summing to 37 s.", "Our DFT code, HSE06 single point with band energies (5 atoms, 121 k-points, bands at 4 k-points): 78 s on 16 vCPUs (AMD EPYC).", "Our DFT code, r²SCAN DFPT Γ-point phonons, permittivity and Born charges with their ground state (5 atoms, 392 k-points, 2,646-point k-mesh for the density and further k-points of its own for the field's response): 68 s on 16 vCPUs (AMD EPYC).", "Our DFT code, r²SCAN DFPT Γ-point phonons with their ground state (5 atoms, 1,350 k-points): 71 s on 16 vCPUs (AMD EPYC).", "pydefect, finite-size charge corrections, 8 runs: 2 to 4 s each on 4 vCPUs, summing to 22 s.", "Its runs, timed or not, include those on the perfect crystal, and the semilocal search for the defect's structures."]}}